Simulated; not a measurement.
{"formula": "Na3AuO2", "space_group": "P4_2/mnm", "property": "Mössbauer parameters", "of": {"nucleus": "197Au"}, "method": {"name": "r²SCAN", "program": "dft", "known_error": "Those of linear gold(I) were 11 to 38% too small, and those of square-planar gold(III) up to 1.9 mm/s off, most of all where the measured one is near zero."}, "notes": ["Spin–orbit coupling is left out, which can move the gradients at and beside Au. In our tests it moved some heavy elements' by next to nothing, and Bi's in Bi₂Se₃ by over half.", "The line was fitted to shifts from −1.47 to +2.45 mm/s, so one outside that range may be further off.", "The remaining notes are on the crystal's structure and ground state.", "In our tests on compounds of Rh, Ir, Pd, Pt or Au with oxygen or a halogen, the gap in r²SCAN was typically 30 to 50% narrower than HSE06's, which may itself be too wide."], "values": {"sites": {"Au": {"isomer_shift_mm_per_s": null, "quadrupole_splitting_mm_per_s": -5.77, "Vzz_1e21_V_per_m2": -54.4, "asymmetry": 0.05, "Vzz_axis": "at right angles to c (towards a neighbouring O)"}}}, "structure": {"cell": {"a": 9.655, "c": 4.566}, "sites": [["Na", "4f", 0.1561, 0.1561, 0], ["Na", "8i", 0.1507, 0.4857, 0], ["Au", "4g", 0.1672, 0.8328, 0], ["O", "8i", 0.0167, 0.6898, 0]], "relaxed_in": "r²SCAN", "starting_structure": "a calculated one from the Materials Project"}, "measured": ["The measured quadrupole splitting of its Au atoms is 6.7 mm/s, at 4.2 K, by Mössbauer spectroscopy (quoted by Schwerdtfeger et al., The Journal of Chemical Physics, 2005)."], "ground_state": {"method": "r²SCAN", "program": "dft", "energy_above_hull_meV_per_atom": 0, "magnetic_order": "none"}, "notes_on_the_results": {"notes": ["The parameters are for atoms at rest. Velocities are for the γ ray of 77.3 keV. The splitting has the sign of eQVzz, for the ground level's tabulated quadrupole moment Q of +547 mb (Stone, IAEA, INDC(NDS)-0833, 2021).", "At Au the isomer shift comes out as +4.24 mm/s.", "By Löwdin's projections in the DFT code, Au's d orbitals hold 9.50 electrons, and dxy + dx²−y² − (dxz + dyz)/2 − dz² is +0.46, with z along the axis of Vzz. These counts move charge from anions to cations, so they compare only between sites with like neighbours, and to about 0.03 electron. A positive imbalance makes Vzz more positive, but uneven p orbitals, which aren't counted, often outweigh it.", "The isomer shift is against a source in Pt, from the density at the nucleus by a straight line that is fitted to the measured shifts of 12 sites. It misses those by nearly a fifth of their range, so the shift isn't given as a value."]}, "run_times": {"this_property": ["r²SCAN single point with electric field gradients (24 atoms, 90 k-points): 44 s on 4 vCPUs (Intel Xeon).", "r²SCAN single point (24 atoms, 90 k-points): 51 s on 4 vCPUs (AMD EPYC).", "Together these used 6.3 vCPU-minutes."]}}